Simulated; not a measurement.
{"material": "amorphous SiO₂/largely crystalline HfO₂ with an oxide layer of 75% Lu and 25% Ge", "family": "dipole layers between amorphous silica and largely crystalline hafnia", "design": {"dopant": "Ge", "codopant": "Lu", "share": 75}, "added_cations_1e14_per_cm2": {"Ge": 1.81, "Lu": 5.44}, "method": "Learned potentials made this structure. NEP89 quenched the two films, and PET-MAD relaxed them, and then, with every mass set to 25 u, melted the middle of the stack at 5000 K, held it at 3200 K for 4.5 ps, cooled it to 1400 K in 9 ps and then to 100 K, and relaxed it. r²SCAN at 500 eV (PAW, Γ point, dipole correction) then relaxed it for up to 12 steps, towards 0.12 eV/Å. Atoms tagged 0 stayed where the potentials put them, and those tagged 2 moved as one body. The undoped stacks' and crystalline oxides' values were calculated beforehand in the DFT code, with the same PAW files. A threshold shift is the vacuum step of a blank, which is the same stack with a layer of HfO₂, less this stack's.", "check_against_measurements": "This method missed its check: for six elements, differences between mean shifts were 0.32 V off, where 0.25 was allowed and predicting no change gives 0.44. That supports a large change's direction, and not its size. The other quantities are unchecked. No measured shift was compared for Ge. No measured shift was compared for Lu.", "limits": "There is no silicon channel, gate metal or fixed charge, and the layer was put at the interface by hand. The potentials have no explicit long-range electrostatics. PET-MAD's energies favour large dipoles more than r²SCAN's do, so it probably exaggerates differences between layers. The slab's free faces can set its gap. The melt's height is fixed by an assumed volume for each oxide, which the added thickness mostly repeats.", "note": "This is one small glass. Its step scatters from glass to glass by 0.6 to 1.2 V, depending on the layer, so only the mean of many is a prediction. A state's shares are as the DFT code divides it among the atoms, and another division would give other shares.", "zero_of_the_shifts": "The blank only adds HfO₂ to HfO₂, which should shift nothing, yet its vacuum step lies 0.26 ± 0.05 V from that of the stack with no layer, for an unknown cause. So the zero of these shifts is unsure by about that much, and those from the blank were mostly more negative than the measured ones. This layer's mean shift is negative from the blank and positive from the stack with no layer, so the calculation doesn't show which way it moves a threshold.", "threshold_shift_of_all_cells_V": {"mean": -0.256, "standard_error": 0.082, "cells": 127, "mean_from_the_stack_with_no_layer": 0.015}, "r2SCAN": {"vacuum_step_hafnia_less_silica_eV": -1.007, "slab_gap_eV": 3.911, "highest_filled_state_shares": {"Si": 0.0, "O": 0.87, "Hf": 0.04, "Lu": 0.09, "Ge": 0.0}, "lowest_empty_state_shares": {"Si": 0.0, "O": 0.42, "Hf": 0.57, "Lu": 0.0, "Ge": 0.0}, "threshold_shift_V": -0.259, "largest_force_left_eV_per_angstrom": 0.596, "dopants": {"Ge": {"effective_coordination_number": 4.19, "oxygen_bond_angstrom": 1.795, "share_of_its_oxygens_on_Si": 0.33, "share_of_its_oxygens_on_Hf": 0.56}, "Lu": {"effective_coordination_number": 4.96, "oxygen_bond_angstrom": 2.222, "share_of_its_oxygens_on_Si": 0.56, "share_of_its_oxygens_on_Hf": 0.52}}, "Si_O_Si_bridges": 41, "oxygens_on_one_Si": 14, "O_O_bonds": 0}, "structure_from_the_learned_potentials": {"cell_angstrom": [10.5, 10.5, 29.0], "elements": "Si O Si O O O O O O Si O O Si O O O Si O O O Si O O O Si O O O O O Si O Si Si Si Si Si Si O O O O O Si Si O O O Si O O Si O Si Si O O Si O Si O O O O Si O O O O O Si O O O O Hf O O O O Hf O O Hf O Hf Hf O O O O O Hf O Hf O Hf O Hf Hf Hf O Hf O Hf O Hf O Hf O O Hf O O Hf O Hf O O O O O O Hf Hf Hf Hf O O O O Hf O O O O O O O O O Hf O O O O Lu Lu O Ge Lu O O O O O O Lu O Lu Ge O O O Lu", "tags": "110101100111101110000000111110101111000111001001001010011001101110010001122221121222121211112112111212122211222112112211121112211222222211112212111111111111111111111", "positions_angstrom": [[8.764, 1.344, 11.502], [3.016, 2.267, 17.906], [9.562, 9.841, 6.578], [9.611, 0.047, 11.135], [8.583, 8.67, 5.97], [9.798, 2.479, 11.878], [1.987, 0.848, 12.027], [3.155, 3.699, 8.134], [9.185, 4.072, 5.874], [2.81, 5.205, 11.545], [3.232, 0.555, 9.705], [0.943, 9.671, 9.548], [7.559, 8.071, 9.832], [2.905, 9.26, 7.866], [2.932, 8.642, 10.731], [3.857, 10.079, 15.586], [2.565, 9.618, 9.437], [1.441, 1.63, 7.569], [7.373, 2.01, 6.053], [2.531, 6.176, 7.584], [7.741, 3.559, 6.505], [5.068, 5.57, 7.863], [2.299, 7.861, 5.643], [6.284, 1.317, 8.325], [2.648, 1.631, 10.792], [1.68, 2.637, 9.894], [9.212, 8.217, 10.116], [4.0, 2.229, 11.572], [7.264, 6.763, 10.68], [8.574, 0.166, 7.595], [6.635, 9.685, 12.169], [7.752, 3.458, 8.16], [2.174, 8.186, 12.134], [6.87, 2.563, 9.23], [5.179, 3.401, 11.627], [5.291, 10.16, 16.376], [7.122, 0.737, 7.068], [2.515, 6.272, 5.966], [0.587, 4.054, 7.589], [2.549, 8.927, 13.544], [4.236, 4.681, 12.142], [3.151, 5.493, 9.977], [2.121, 0.061, 5.665], [1.067, 1.28, 6.0], [1.038, 3.541, 15.297], [4.037, 5.784, 5.489], [10.129, 0.573, 5.666], [0.529, 8.351, 11.844], [3.575, 5.255, 8.418], [0.416, 9.106, 7.09], [5.759, 3.415, 10.069], [7.108, 8.424, 6.669], [0.99, 5.158, 15.519], [5.492, 5.781, 6.303], [1.964, 9.177, 6.54], [6.889, 9.399, 10.576], [5.189, 10.187, 12.567], [1.657, 3.068, 8.305], [7.347, 8.009, 8.229], [0.078, 3.805, 12.456], [7.271, 8.476, 13.04], [6.373, 9.893, 6.51], [2.469, 6.595, 12.323], [1.647, 4.143, 11.989], [10.357, 9.25, 10.627], [0.985, 2.749, 5.291], [1.237, 5.369, 5.418], [7.827, 1.864, 10.328], [6.233, 7.219, 6.037], [6.572, 4.59, 5.977], [0.334, 4.105, 5.988], [0.426, 2.803, 16.663], [9.52, 0.792, 17.888], [2.436, 8.337, 21.888], [0.672, 3.403, 23.704], [4.184, 7.223, 22.175], [5.93, 5.816, 21.689], [5.662, 6.379, 18.326], [9.382, 8.672, 18.677], [7.689, 0.596, 23.64], [5.797, 8.294, 19.167], [4.18, 3.407, 23.702], [0.679, 0.594, 23.646], [4.178, 1.972, 22.177], [7.471, 7.198, 20.057], [0.684, 7.22, 22.182], [9.455, 6.708, 19.492], [7.676, 3.406, 23.699], [1.216, 10.192, 16.622], [5.206, 3.039, 15.523], [9.961, 5.764, 17.872], [4.223, 4.708, 19.792], [9.427, 4.556, 23.277], [4.037, 7.41, 20.026], [6.215, 5.007, 19.629], [2.423, 0.56, 21.692], [9.041, 10.48, 19.624], [2.574, 8.179, 17.992], [9.788, 9.257, 16.684], [2.426, 4.555, 23.277], [2.396, 8.512, 15.935], [5.928, 3.088, 21.882], [1.142, 1.27, 17.908], [4.177, 5.847, 23.643], [0.674, 1.97, 22.175], [4.191, 8.655, 23.703], [9.677, 6.093, 15.836], [0.751, 7.432, 20.138], [5.929, 4.557, 23.271], [7.684, 8.656, 23.701], [5.935, 8.34, 21.88], [3.441, 6.151, 18.248], [4.161, 2.017, 20.175], [9.427, 5.816, 21.696], [2.481, 9.026, 19.794], [5.729, 5.796, 14.773], [9.437, 9.808, 23.272], [9.438, 8.338, 21.888], [7.097, 9.869, 19.347], [5.37, 0.944, 17.384], [6.438, 10.15, 15.182], [0.689, 8.652, 23.709], [1.009, 10.295, 19.391], [5.815, 1.077, 19.497], [2.632, 3.467, 19.655], [7.68, 1.972, 22.171], [5.937, 9.805, 23.272], [8.195, 4.715, 19.462], [8.452, 7.72, 16.378], [5.932, 0.563, 21.689], [7.675, 5.848, 23.649], [7.684, 7.223, 22.176], [4.181, 0.596, 23.645], [2.426, 3.084, 21.891], [9.433, 0.562, 21.685], [2.421, 5.812, 21.693], [8.409, 4.545, 16.244], [1.907, 5.056, 18.774], [5.97, 3.101, 18.49], [0.828, 2.417, 19.693], [0.678, 5.845, 23.654], [2.436, 9.805, 23.277], [7.745, 1.665, 20.047], [9.426, 3.09, 21.883], [4.007, 4.539, 17.129], [6.322, 3.258, 12.707], [3.804, 4.916, 15.064], [6.833, 7.567, 15.007], [2.52, 3.066, 14.889], [4.695, 2.867, 17.196], [6.99, 4.026, 14.622], [0.026, 3.376, 14.021], [3.322, 6.785, 16.084], [8.431, 6.247, 14.18], [5.617, 8.768, 17.146], [7.704, 0.582, 12.668], [9.147, 10.085, 15.003], [3.494, 0.467, 13.458], [9.751, 5.082, 12.018], [8.77, 6.846, 12.156], [7.843, 0.612, 14.596], [0.487, 7.856, 15.803], [4.406, 9.861, 19.541], [7.933, 2.173, 15.147], [9.178, 3.664, 17.923]]}, "structure_after_r2SCAN": {"cell_angstrom": [10.5, 10.5, 29.0], "elements": "Si O Si O O O O O O Si O O Si O O O Si O O O Si O O O Si O O O O O Si O Si Si Si Si Si Si O O O O O Si Si O O O Si O O Si O Si Si O O Si O Si O O O O Si O O O O O Si O O O O Hf O O O O Hf O O Hf O Hf Hf O O O O O Hf O Hf O Hf O Hf Hf Hf O Hf O Hf O Hf O Hf O O Hf O O Hf O Hf O O O O O O Hf Hf Hf Hf O O O O Hf O O O O O O O O O Hf O O O O Lu Lu O Ge Lu O O O O O O Lu O Lu Ge O O O Lu", "tags": "110101100111101110000000111110101111000111001001001010011001101110010001122221121222121211112112111212122211222112112211121112211222222211112212111111111111111111111", "positions_angstrom": [[8.872, 1.474, 11.401], [3.46, 2.426, 17.426], [9.562, 9.841, 6.578], [9.718, 0.174, 11.072], [8.583, 8.67, 5.97], [9.907, 2.619, 11.745], [2.083, 0.941, 11.973], [3.155, 3.699, 8.134], [9.185, 4.072, 5.874], [2.916, 5.318, 11.513], [3.327, 0.663, 9.632], [1.022, 9.834, 9.499], [7.592, 8.215, 9.809], [2.905, 9.26, 7.866], [3.03, 8.72, 10.629], [4.237, 10.261, 15.3], [2.635, 9.727, 9.395], [1.441, 1.63, 7.569], [7.373, 2.01, 6.053], [2.531, 6.176, 7.584], [7.741, 3.559, 6.505], [5.068, 5.57, 7.863], [2.299, 7.861, 5.643], [6.284, 1.317, 8.325], [2.721, 1.708, 10.736], [1.676, 2.674, 9.889], [9.269, 8.379, 10.012], [4.058, 2.374, 11.514], [7.318, 6.898, 10.641], [8.574, 0.166, 7.595], [6.737, 9.883, 12.135], [7.752, 3.458, 8.16], [2.292, 8.311, 12.038], [6.866, 2.577, 9.198], [5.277, 3.508, 11.524], [5.677, 10.31, 16.026], [7.122, 0.737, 7.068], [2.515, 6.272, 5.966], [0.587, 4.054, 7.589], [2.74, 9.067, 13.383], [4.349, 4.785, 12.121], [3.237, 5.563, 9.958], [2.121, 0.061, 5.665], [1.067, 1.28, 6.0], [1.314, 3.589, 14.933], [4.037, 5.784, 5.489], [10.129, 0.573, 5.666], [0.632, 8.444, 11.738], [3.575, 5.255, 8.418], [0.416, 9.106, 7.09], [5.741, 3.482, 9.944], [7.108, 8.424, 6.669], [1.629, 5.191, 15.094], [5.492, 5.781, 6.303], [1.964, 9.177, 6.54], [6.962, 9.567, 10.527], [5.34, 10.49, 12.521], [1.657, 3.068, 8.305], [7.347, 8.009, 8.229], [0.182, 3.978, 12.222], [7.431, 8.635, 12.909], [6.373, 9.893, 6.51], [2.579, 6.711, 12.263], [1.796, 4.224, 11.918], [10.435, 9.374, 10.552], [0.985, 2.749, 5.291], [1.237, 5.369, 5.418], [7.871, 1.927, 10.263], [6.233, 7.219, 6.037], [6.572, 4.59, 5.977], [0.334, 4.105, 5.988], [0.678, 2.969, 16.334], [9.965, 0.979, 17.482], [3.011, 8.575, 21.372], [1.248, 3.642, 23.187], [4.76, 7.462, 21.659], [6.505, 6.055, 21.173], [6.208, 6.579, 17.816], [9.903, 8.796, 18.206], [8.264, 0.835, 23.124], [6.347, 8.472, 18.734], [4.756, 3.646, 23.186], [1.254, 0.833, 23.13], [4.753, 2.211, 21.661], [8.027, 7.327, 19.547], [1.26, 7.459, 21.666], [10.029, 6.787, 18.993], [8.252, 3.644, 23.183], [1.652, 10.341, 16.23], [5.398, 3.063, 14.994], [10.486, 5.897, 17.377], [4.799, 4.885, 19.306], [10.002, 4.794, 22.76], [4.591, 7.599, 19.545], [6.774, 5.246, 19.15], [2.998, 0.798, 21.175], [9.622, 10.578, 19.186], [3.077, 8.344, 17.57], [10.26, 9.362, 16.239], [3.002, 4.794, 22.76], [2.808, 8.659, 15.526], [6.504, 3.326, 21.365], [1.583, 1.465, 17.492], [4.752, 6.085, 23.127], [1.25, 2.208, 21.658], [4.766, 8.894, 23.187], [10.124, 6.158, 15.477], [1.303, 7.631, 19.64], [6.505, 4.795, 22.754], [8.259, 8.894, 23.185], [6.51, 8.578, 21.364], [3.974, 6.351, 17.796], [4.766, 2.255, 19.651], [10.003, 6.054, 21.18], [2.999, 9.233, 19.314], [6.014, 5.864, 14.446], [10.013, 10.047, 22.756], [10.013, 8.576, 21.372], [7.646, 10.035, 18.892], [5.813, 1.11, 16.992], [6.862, 10.307, 14.912], [1.264, 8.891, 23.193], [1.455, 10.455, 18.95], [6.373, 1.25, 19.027], [3.166, 3.672, 19.166], [8.255, 2.21, 21.654], [6.512, 10.044, 22.756], [8.717, 4.808, 18.959], [8.922, 7.832, 15.922], [6.507, 0.802, 21.173], [8.251, 6.087, 23.132], [8.26, 7.461, 21.66], [4.756, 0.835, 23.129], [3.001, 3.322, 21.375], [10.008, 0.801, 21.169], [2.996, 6.05, 21.177], [8.658, 4.8, 15.935], [2.439, 5.278, 18.352], [6.594, 3.302, 17.889], [1.438, 2.531, 19.328], [1.254, 6.083, 23.137], [3.011, 10.044, 22.761], [8.316, 1.888, 19.495], [10.002, 3.329, 21.367], [4.474, 4.677, 16.694], [6.531, 3.377, 12.464], [4.054, 5.055, 14.653], [7.111, 7.62, 14.826], [2.615, 2.766, 14.432], [5.152, 3.006, 16.732], [7.341, 4.22, 14.293], [0.04, 3.724, 13.843], [3.781, 6.947, 15.66], [8.696, 6.254, 13.871], [6.028, 8.896, 16.742], [7.878, 0.799, 12.613], [9.606, 10.404, 14.681], [3.615, 0.978, 13.456], [9.967, 5.23, 11.567], [8.962, 6.968, 11.935], [8.204, 0.858, 14.467], [0.921, 7.935, 15.391], [4.954, 10.046, 19.093], [8.183, 2.358, 15.261], [9.073, 3.358, 17.38]]}, "run_times": ["melt and quench of 2 cells with the learned potential PET-MAD, 64 runs (165 atoms): 2,014 to 6,081 s each on 4 vCPUs (AMD EPYC, Intel Xeon).", "r²SCAN relaxation, 128 runs (165 atoms): 111 to 1,196 s each on 16 vCPUs (AMD EPYC, Intel Xeon).", "HSE06 single point, 4 runs (165 atoms): 721 to 975 s each on 16 vCPUs (AMD EPYC, Intel Xeon)."]}